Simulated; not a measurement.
{"formula": "ZrNi4Ge2", "space_group": "P4_2/mnm", "property": "relaxed structure and formation energy", "method": {"name": "r²SCAN", "program": "dft", "known_error": "On alloys and other crystals with few anions or none in our tests, it missed measured formation enthalpies by 0.05 eV per atom and volumes by 1.5% on average. Its competing phases and elements may have used any of our builds. Put on one zero, their energies agreed within 0.13 meV per atom in nine of ten, but about one magnetic run in fifty ended in another state."}, "notes": ["A learned potential took the relaxation's first steps, and DFT finished it. No distortion of lower symmetry was looked for, except any that an order of spins or orbitals brings, so the crystal may be unstable against one.", "The hull is built from a list of measured and predicted phases of these elements, in the same method. Most of those were relaxed by a learned potential and then loosely by DFT, which in a few left the potential's cell as it was.", "In our tests the cohesive energies of 22 transition metals missed by 0.4 eV per atom on average, and a compound carries its elements' errors in proportion.", "The states at the Fermi level are averaged over about 0.1 eV.", "The formation energy is relative to ω-Zr (lower in r²SCAN than its usual form), ferromagnetic fcc Ni and diamond Ge.", "Our list of phases has no other structure of this formula, so none was compared."], "values": {"formation_energy_eV_per_atom": -0.475, "energy_above_hull_meV_per_atom": 31, "cohesive_energy_eV_per_atom": 5.05, "band_gap_eV": 0.0, "states_at_fermi_level_per_eV_per_atom": 0.74, "unenhanced_sommerfeld_coefficient_mJ_per_K2_per_mol_of_atoms": 1.74, "density_g_per_cm3": 8.49, "volume_Å3_per_atom": 13.17, "magnetic_order": "none", "dimensions_of_bonding": 3, "is_polar": false, "nearest_neighbours_Å": {"Ni–Ge": 2.35, "Zr–Ge": 2.81}, "neighbours": {"Zr": "6 Ge (2 at 2.81 and 4 at 2.85 Å), 12 Ni (4 at 3.04 and 8 at 3.15 Å) and 2 Zr at 3.76 Å", "Ni": "3 Ge at 2.35 Å, 6 Ni (1 at 2.47, 1 at 2.55 and 4 at 2.57 Å) and 3 Zr (1 at 3.04 and 2 at 3.15 Å)", "Ge": "6 Ni at 2.35 Å and 3 Zr (1 at 2.81 and 2 at 2.85 Å)"}, "shortest_distances_of_other_pairs_Å": {"Ge–Ge": 3.76}, "lowest_mixture_of_other_formulas": [{"formula": "Ni3Ge", "space_group": "Pm-3m", "share_of_atoms": 0.571, "formation_energy_eV_per_atom": -0.244, "structure_is_from": "the Materials Project"}, {"formula": "ZrNiGe", "space_group": "F-43m", "share_of_atoms": 0.429, "formation_energy_eV_per_atom": -0.855, "structure_is_by_analogy": true}], "energy_above_that_mixture_meV_per_atom": 31}, "structure": {"cell": {"a": 7.003, "c": 3.758}, "sites": [["Zr", "2a", 0, 0, 0], ["Ni", "8i", 0.1506, 0.5924, 0], ["Ge", "4f", 0.2837, 0.2837, 0]], "relaxed_in": "r²SCAN", "before_relaxation": {"source": "a calculated one from the Alexandria database", "space_group": "P4_2/mnm", "cell": {"a": 7.07, "c": 3.799}, "sites": [["Zr", "2a", 0, 0, 0], ["Ni", "8i", 0.1511, 0.5928, 0], ["Ge", "4f", 0.2838, 0.2838, 0]]}}, "notes_on_the_results": {"notes": ["The relaxed crystal is itself among the listed phases, one from Alexandria.", "No lower state came from starting with parallel or opposed spins. The first, coarse run had moments, which died in the relaxation."]}, "run_times": {"relaxation_and_ground_state": ["The learned potential PET-OMat, first guess at the structure, which DFT may not use (14 atoms): 11 s on 4 vCPUs (AMD EPYC).", "r²SCAN single point, 13 runs: from 10 s (14 atoms, 48 k-points, spin-polarised) to 84 s (14 atoms, 180 k-points, spin-polarised, light settings) on 4 vCPUs, summing to 6.8 min.", "r²SCAN relaxation, 2 runs (14 atoms, 192 k-points, spin-polarised, 5 steps): 31 to 36 s each on 4 vCPUs.", "r²SCAN single point with band energies (14 atoms, 224 k-points, bands at 138 k-points): 26 s on 4 vCPUs (AMD EPYC 9R45).", "Together these used 34 vCPU-minutes."]}}